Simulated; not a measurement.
{"formula": "BiIn2IrO8", "space_group": "Cmmm", "property": "surface energy and band edges", "of": {"face": "(1 0 0)", "termination": "O, with O at 0.63 Å beneath it as cut"}, "method": {"name": "r²SCAN on a slab", "program": "dft"}, "notes": ["The cut isn't flat, but goes round some atoms.", "The cut breaks 8.9 In–O (2.15 Å) and 4.4 Bi–O (2.07 Å) bonds per nm², for the two new faces together.", "The slab is bare and stoichiometric. A learned potential (PET-OMat) chose its cut and starting positions, from which r²SCAN relaxed it.", "The values leave out spin–orbit coupling.", "The remaining notes are on the crystal's structure and ground state.", "The magnetic orders were compared without spin–orbit coupling, which is strong on Ir, and can change which is lowest.", "r²SCAN can choose the wrong magnetic order, or give one to a crystal that really has none."], "caution": "The crystal's structure or ground state is in some doubt; see the notes after the results.", "structure": {"cell": {"a": 6.732, "b": 6.913, "c": 6.536}, "sites": [["Bi", "2a", 0, 0, 0], ["In", "4l", 0, 0.5, 0.2564], ["Ir", "2d", 0, 0, 0.5], ["O", "4g", 0.3078, 0, 0], ["O", "4h", 0.2855, 0, 0.5], ["O", "8n", 0, 0.1839, 0.2697]], "relaxed_in": "r²SCAN", "starting_structure": "a calculated one from the Alexandria database", "slab": {"atoms": 96, "thickness_A": 13.5, "surface_cell": {"a": 9.51, "b": 9.51, "gamma": 86.8}}}, "values": {"surface_energy_J_per_m2": null, "ionisation_energy_eV": null, "electron_affinity_eV": null}, "ground_state": {"method": "r²SCAN", "program": "dft", "energy_above_hull_meV_per_atom": 8, "magnetic_order": "antiferromagnetic"}, "notes_on_the_results": {"notes": ["The slab, or the cell that it's set against, may not have kept the crystal's state of spins and orbitals, since the slab has under a quarter of that cell's gap. More than 3.5 Å below the face, neighbouring atoms move 0.5 Å against each other as the slab relaxes, so it may no longer be a piece of this crystal. So its figures are unreliable, and none is given as a value.", "The remaining notes are on the crystal's structure and ground state.", "Without a U, the gap in r²SCAN of a compound with moments on an open d shell can be several times too narrow."], "on_the_method": {"known_error": "None applies, since it gives no value."}}, "run_times": {"this_property": ["The learned potential PET-OMat, first guess at the structure, which DFT may not use (24 atoms): 7 s on 4 vCPUs (AMD EPYC).", "The learned potential PET-OMat, screening and relaxations of candidate slabs, 5 runs: from 12 s (at most 96 atoms) to 9.5 min (at most 200 atoms, 5 faces) on 16 vCPUs (AMD EPYC), summing to 24 min.", "r²SCAN relaxation in a fixed cell, 5 runs (spin-polarised, cell with vacuum): from 69 s (72 atoms, 9 k-points, 7 steps) to 21 min (192 atoms, 6 k-points, 8 steps) on 16 vCPUs (Intel Xeon), summing to 38 min.", "r²SCAN single point, 13 runs (spin-polarised): from 17 s (24 atoms, 90 k-points) to 14 min (192 atoms, 9 k-points, cell with vacuum) on 16 vCPUs (Intel Xeon), summing to 55 min.", "r²SCAN single point, 2 runs (192 atoms, 30 k-points, spin-polarised, cell with vacuum): 14 to 16 min each on 32 vCPUs (Intel Xeon).", "r²SCAN single point with band energies, 3 runs (spin-polarised): from 12 s (24 atoms, 54 k-points, bands at 1 k-point) to 26 min (192 atoms, 9 k-points, bands at 12 k-points, cell with vacuum) on 16 vCPUs (Intel Xeon), summing to 30 min.", "r²SCAN single point with band energies (24 atoms, 30 k-points, bands at 1 k-point, spin-polarised): 18 s on 4 vCPUs (Intel Xeon).", "HSE06 single point with band energies (24 atoms, 30 k-points, bands at 4 k-points, spin-polarised): 99 s on 16 vCPUs (Intel Xeon).", "HSE06 single point, 2 runs (4 k-points, spin-polarised, cell with vacuum): 5.8 min (72 atoms) and 34 min (120 atoms) on 16 vCPUs (Intel Xeon).", "Together these used 66 vCPU-hours.", "These runs were for 4 cuts of its faces together."]}}